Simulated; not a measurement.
{"formula": "La5MgRe3O16", "space_group": "P-1", "property": "band gap and magnetic moments under pressure", "method": {"name": "r²SCAN, from cells of slightly less and more volume with the shape and atoms relaxed, at 0 K", "program": "dft", "known_error": "In our tests of r²SCAN on nine mostly stiff crystals without moments, the gap's dE/d ln V was on average 1.0 eV from the measured one and its dE/dP 7 meV per GPa, though a soft crystal's error per GPa can be many times that, and those tests say nothing of a magnet's slopes."}, "notes": ["The slopes leave out spin–orbit coupling, which can change them.", "The remaining notes are on the crystal's structure and ground state.", "The magnetic orders were compared without spin–orbit coupling, which is strong on Re, and can change which is lowest.", "r²SCAN can choose the wrong magnetic order, or give one to a crystal that really has none."], "caution": "Some of these results are doubtful; see the notes after them.", "structure": {"cell": {"a": 5.637, "b": 5.638, "c": 10.17, "alpha": 93.47, "beta": 93.28, "gamma": 90.87}, "sites": [["La", "1a", 0, 0, 0], ["La", "2i", 0.0325, 0.5066, 0.7036], ["La", "2i", 0.4857, 0.9738, 0.3036], ["Mg", "1h", 0.5, 0.5, 0.5], ["Re", "1b", 0, 0, 0.5], ["Re", "2i", 0.4447, 0.4439, 0.105], ["O", "2i", 0.0726, 0.0742, 0.6847], ["O", "2i", 0.1917, 0.28, 0.4639], ["O", "2i", 0.2249, 0.2207, 0.1749], ["O", "2i", 0.2289, 0.6956, 0.1341], ["O", "2i", 0.2961, 0.8002, 0.499], ["O", "2i", 0.2975, 0.7647, 0.8655], ["O", "2i", 0.3099, 0.3051, 0.935], ["O", "2i", 0.4581, 0.4577, 0.6987]], "relaxed_in": "r²SCAN", "starting_structure": "a measured one from the Crystallography Open Database"}, "values": {"gap_slope_with_pressure_meV_per_GPa": null, "gap_slope_with_log_volume_eV": null, "least_direct_gap_slope_with_log_volume_eV": 1.04, "log_moment_slope_with_log_volume": 0.27, "hydrostatic_bulk_modulus_GPa": 147}, "ground_state": {"method": "r²SCAN", "program": "dft", "energy_above_hull_meV_per_atom": 9, "band_gap_eV": 0.5, "band_gap_with_spin_orbit_eV": 0.49, "magnetic_order": "antiferromagnetic"}, "notes_on_the_results": {"notes": ["With 2% less and more volume (steps of 0.02 in ln V), and the shape and atoms relaxed, in the same magnetic order, the pressure changes by +3.10 and −2.78 GPa, which is a bulk modulus of 147 GPa. Each 1% of volume changes a by 0.28%, b by 0.27% and c by 0.45%, and the angles too.", "The r²SCAN gap changes by −30 meV when squeezed and by +20 meV when stretched. Those make no single slope, as the bottom of the conduction bands moves to another k-point when stretched. The squeezed side alone gives a dE/d ln V of 1.52 eV and the stretched side 1.01, and neither counts as a result.", "The least direct gap changes by −21 meV when squeezed and by +20 meV when stretched, so its dE/d ln V is 1.04 eV and its dE/dP is −7.1 meV per GPa.", "The integral of the spin density's size, which is 0.09 μB per atom, changes by −0.52% when squeezed and by +0.56% when stretched, so d ln m/d ln V is 0.27.", "The remaining notes are on the crystal's structure and ground state.", "Without a U, the gap in r²SCAN of a compound with moments on an open d shell can be several times too narrow."]}, "run_times": {"this_property": ["r²SCAN relaxation in a fixed cell, 9 runs (50 atoms, 80 k-points, spin-polarised): from 5.4 min (5 steps) to 12 min (7 steps) on 16 vCPUs (AMD EPYC), summing to 72 min.", "r²SCAN single point with band energies, 3 runs (50 atoms, 80 k-points, bands at 61 k-points, spin-polarised): 1.9 to 2.5 min each on 16 vCPUs (AMD EPYC), summing to 6.7 min.", "Together these used 21 vCPU-hours."]}}